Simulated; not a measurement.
{"step": "W((CH3)3CN)2* → W(CH3C(CH2)(CH3)N)((CH3)3CN)* + H*", "face": "W(110)", "about": "Part of a network of reactions for the thermal atomic layer deposition of W on itself. The slab was cut from the crystal at rev-vdW-DF2's lattice (a = 3.172 Å), and is 6.7 Å thick, with its lowest 50% of atoms held. In rev-vdW-DF2's tests of this slab with Cl, CO and an adatom, a finer k-mesh than the energies' moved an energy of adsorption by up to 0.04 eV (2.1%), a wider cell (where the site was the same) by 0.010 eV (0.5%), and more held layers by 0.02 eV (0.8%), where the percentages are of those energies' mean size.", "method": "Plane-wave PAW DFT in our DFT code. rev-vdW-DF2 made the structures and vibrations, from starts that learned potentials proposed, and r²SCAN+rVV10, optB88-vdW and RPBE are single points on those structures. optB88-vdW is close kin to rev-vdW-DF2, so their agreement shows little, and RPBE has no dispersion, so it binds large fragments too weakly. A star marks what is adsorbed. Each fragment is alone in its cell on a clean face, where a film that grows is crowded and rough. Energies are electronic, with no zero-point energy unless they say so. The slab is W100, with its lowest 50 atoms held, in a cell of 1.78 nm² by 25 Å, with a dipole correction. Its k-mesh is 2×2 shifted for structures and 3×3 shifted for energies, which are extrapolated from a Gaussian smearing of 0.2 eV. Each energy had a search for lower electronic states. rev-vdW-DF2's also tested for a magnet, and the other methods have spin only where it found one. Wavenumbers are with the slab held still, so by the reduced mass the stretch of a bond to one of its atoms is too low, by up to about half where that atom is much the lighter. Reactants and products are each at their lowest found, and apart, from runs that aren't among those timed here. Atoms count as bonded within 1.22 times the sum of their covalent radii plus 0.1 Å, and hollows of different stacking aren't told apart.", "search": "The learned potential PET-MAD began 18 scans and 40 guesses with the bonds half made, and refined the lowest, which it also tried at 24 other places. Another learned potential climbed from 32 copies of the lowest tops. DFT tried 3 of the lowest paths, and a lower one may exist. Moves between sites and conformers are taken to be faster than the step. One calculator jumped between all these structures, which is the likely cause of any warning on its trajectory's energy.", "known_errors": ["Against 15 barriers of small molecules on Ru, Rh, Ir and NiAl, derived from measurements (three are those of functionals that match molecular beams, one of them RPBE), the mean absolute error was 0.41 eV (46% of the mean size) in rev-vdW-DF2, 0.50 (55%) in r²SCAN+rVV10, 0.35 (39%) in optB88-vdW and 0.16 (18%) in RPBE. On average rev-vdW-DF2 put the 7 from the gas 0.56 eV (77%) too low, the 5 splittings on the surface 0.29 eV (31%) too low and the 3 recombinations 0.28 eV (22%) too high. In rev-vdW-DF2, 29 differences between them of over 0.2 eV (0.87 on average) were 58% off, and 86% had the right sign. So rev-vdW-DF2 missed our pass mark (0.2 eV and 25%, with differences under 50% off and 85% right in sign). RPBE met it. Trends between faces are barely tested. No measured case had a halogen, a precursor or a large ligand, or was on Mo or a silicide.", "In all 26 whole reactions that were checked against tabulated enthalpies (of metal halides, carbonyls and RuO₄), all four methods put the way from the gaseous precursor to the film too far uphill, by a mean 1.6 to 1.9 eV a molecule (47% to 57% of the mean size). Their spread doesn't show this error, and how it's shared among the steps is unknown.", "A random 162 steps were searched again on PET-MAD alone, about three times as hard and from another seed. In rev-vdW-DF2 its top was over 0.1 eV lower (about 14% of a typical barrier) in 24, and that much higher in 11. Only 10 of the lower ones were converged saddles that lead to the products, and those were at most 0.5 eV lower.", "As a test of the program alone, VASP made r²SCAN+rVV10 single points on the same structures for 1099 steps of smaller fragments without spin. Its barriers differed from our DFT code's by a mean 0.004 eV (0.6% of their mean size), and by at most 0.03."], "outcome": "The top is a saddle that was converged on DFT's forces, with a negative curvature along its mode. DFT relaxations from its two sides gave the structures before and after it. Those could stop at 0.05 eV/Å, so either may be a shelf and no true minimum.", "top_above_the_reactants_eV": {"rev-vdW-DF2": 0.68, "r²SCAN+rVV10": 0.5, "optB88-vdW": 0.98, "RPBE": 1.5, "range": "1.00 eV, 109% of their mean size (0.48 eV without RPBE)"}, "reaction_energy_eV": {"rev-vdW-DF2": -0.76, "r²SCAN+rVV10": -1.08, "optB88-vdW": -0.46, "RPBE": 0.06, "range": "1.14 eV, 193% of their mean size (0.62 eV without RPBE)", "signs": "differ, but only by RPBE's"}, "rates": {"about": "By transition-state theory, at kT/h over the highest in free energy of the top and the two sides, with no tunnelling, diffusion or count of equivalent paths. Where two fragments meet, a constant is per site, and is to be multiplied by both coverages. The adsorbate's atoms vibrate harmonically on a rigid slab, with imaginary modes and those under 50 cm⁻¹ raised to that, which understates the entropy of what is loosely bound.", "°C": [200, 300, 400], "forward": {"rev-vdW-DF2_zero_point_change_to_the_top_eV": -0.2, "rev-vdW-DF2_prefactor_over_the_top_at_300_°C_per_s": "2.6e+11", "log10_rate_constant_per_s": {"rev-vdW-DF2": [6.2, 7.1, 7.8], "r²SCAN+rVV10": [8.2, 8.8, 9.2], "optB88-vdW": [3.1, 4.5, 5.6], "RPBE": [-2.4, 0.0, 1.7], "range": [10.6, 8.8, 7.5], "range_without_RPBE": [5.1, 4.3, 3.6]}}, "backward": {"rev-vdW-DF2_zero_point_change_to_the_top_eV": -0.02, "rev-vdW-DF2_prefactor_over_the_top_at_300_°C_per_s": "1.4e+13", "log10_rate_constant_per_s": {"rev-vdW-DF2": [-2.0, 0.7, 2.6], "r²SCAN+rVV10": [-3.5, -0.5, 1.6], "optB88-vdW": [-2.0, 0.7, 2.6], "RPBE": [-2.0, 0.7, 2.6], "range": [1.5, 1.2, 1.0], "range_without_RPBE": [1.5, 1.2, 1.0]}}}, "in_rev-vdW-DF2": {"apart": {"W((CH3)3CN)2*": "W to 4 W; N to 1 W (×2)", "W(CH3C(CH2)(CH3)N)((CH3)3CN)*": "W to 4 W; C to 2 W; H to 1 W; N to 3 W (×2)", "H*": "H to 3 W"}, "along_the_path": {"before": {"eV_against_the_top_on_the_structures_mesh": -0.6, "parting_C7–H9_Å": 1.1, "bonded": "W to 4 W; N to 3 W (×2)"}, "top": {"eV_against_the_top_on_the_structures_mesh": 0.0, "parting_C7–H9_Å": 1.41, "bonded": "W to 4 W; C to 1 W; H to 1 W (×2); N to 3 W (×2)"}, "after": {"eV_against_the_top_on_the_structures_mesh": -1.29, "parting_C7–H9_Å": 2.63, "bonded": "W to 4 W; C to 2 W; H to 3 W; H to 1 W; N to 3 W (×2)"}}, "at_the_top": {"bonds_to_the_slab_Å": {"W1–W(s)": [2.46, 2.58, 2.82, 2.99], "C7–W(s)": [2.44], "H9–W(s)": [1.86], "H10–W(s)": [2.1], "N15–W(s)": [2.12, 2.19, 2.54], "N29–W(s)": [2.06, 2.14, 2.18]}, "own_bonds_Å": {"C2–C6": 1.53, "C6–C7": 1.53, "C7–H10": 1.14, "C6–C11": 1.54, "W1–N15": 2.05, "C6–N15": 1.5, "C16–C20": 1.53, "W1–C21": 2.48, "C20–C21": 1.54, "W1–H22": 2.12, "W1–H23": 2.1, "C20–C25": 1.53, "C20–N29": 1.49}, "bader_charge_e": -1.91, "bader_charges_e": {"W1": 0.38, "C2": 0.01, "C6": 0.34, "C7": -0.23, "C11": 0.0, "N15": -1.29, "C16": 0.01, "C20": 0.36, "C21": -0.11, "C25": 0.0, "N29": -1.27}, "work_function_eV": {"clean": 5.04, "with_it": 3.81}, "d_band_centre_of_the_bonded_atoms_when_clean_eV": 0.01, "largest_move_of_a_slab_atom_Å": 0.17, "wavenumbers_cm-1": "1014i 71 76 84 91 114 119 145 159 175 205 214 222 225 240 267 271 274 307 328 354 381 383 426 457 487 490 519 526 554 564 640 736 775 809 865 887 900 908 920 932 967 969 976 1024 1052 1088 1136 1154 1176 1181 1182 1228 1244 1337 1339 1357 1359 1377 1404 1406 1414 1415 1422 1425 1434 1435 1437 1515 1644 2462 2520 2694 2855 2911 2917 2918 2922 2964 2983 2987 2987 2994 2997 3002 3007 3011", "structure_Å": "W1 0.00 0.00 1.94; C2 2.64 1.70 3.49; H3 1.59 1.78 3.81; H4 3.27 1.76 4.39; H5 2.86 2.56 2.84; C6 2.89 0.37 2.76; C7 4.33 0.31 2.24; H8 5.03 0.59 3.04; H9 4.99 1.31 1.51; H10 4.64 -0.78 2.07; C11 2.61 -0.81 3.71; H12 2.76 -1.77 3.20; H13 1.56 -0.77 4.08; H14 3.26 -0.76 4.59; N15 2.00 0.24 1.57; C16 -3.73 1.80 3.44; H17 -4.73 2.11 3.08; H18 -3.01 2.55 3.09; H19 -3.74 1.78 4.54; C20 -3.38 0.41 2.89; C21 -1.99 0.00 3.41; H22 -1.33 0.90 3.33; H23 -1.67 -0.91 2.81; H24 -1.99 -0.31 4.47; C25 -4.42 -0.61 3.36; H26 -5.41 -0.36 2.94; H27 -4.15 -1.63 3.01; H28 -4.48 -0.62 4.45; N29 -3.31 0.45 1.40; W(s) -0.78 -1.32 0.01; W(s) -1.74 1.33 0.17; W(s) 1.96 -1.27 0.08; W(s) 0.99 1.43 0.04; W(s) 3.77 1.33 0.10; W(s) 4.74 -1.26 0.03; W(s) -3.54 -1.21 0.07; W(s) -4.52 1.41 0.04"}}, "notes": ["Whatever has over nine atoms other than H is in a wider cell than the rest. Each energy is taken against its own cell's clean slab."], "doubts": ["Some of these results are doubtful; see the notes after them."], "notes_on_the_results": {"doubts": ["W(CH3C(CH2)(CH3)N)((CH3)3CN)* has a ligand that touches its W only by another atom than the usual N, which is 3.41 Å away."]}, "run_times": ["a search for a fragment's poses with the learned potential PET-MAD (129 atoms): 1,161 s on 16 vCPUs (AMD EPYC).", "a search for a step's saddles with the learned potential PET-MAD (129 atoms): 754 s on 16 vCPUs (AMD EPYC).", "rev-vdW-DF2 search for a saddle and its ends in our DFT code, with the learned potential PET-MAD choosing the steps (129 atoms): 2,833 s on 16 vCPUs (Intel Xeon).", "rev-vdW-DF2 relaxation of a slab in our DFT code (100 atoms): 89 s on 16 vCPUs (AMD EPYC).", "rev-vdW-DF2 single point on a slab in our DFT code, with a search for lower electronic states, 3 runs (100 to 129 atoms): 66 to 1,211 s each on 16 vCPUs (AMD EPYC, Intel Xeon).", "r²SCAN+rVV10 single point on a slab in our DFT code, with a search for lower electronic states, 2 runs (100 to 129 atoms): 385 to 970 s each on 16 vCPUs (AMD EPYC, Intel Xeon).", "optB88-vdW single point on a slab in our DFT code, with a search for lower electronic states, 2 runs (100 to 129 atoms): 130 to 151 s each on 16 vCPUs (AMD EPYC, Intel Xeon).", "RPBE single point on a slab in our DFT code, with a search for lower electronic states, 2 runs (100 to 129 atoms): 100 to 159 s each on 16 vCPUs (AMD EPYC, Intel Xeon).", "searches for saddles and their ends with a learned potential, and not DFT (129 atoms): 24 s on one shared H100.", "rev-vdW-DF2 force constants of an adsorbate by finite differences in our DFT code, 5 runs (129 atoms): 1,541 to 4,700 s each on 16 vCPUs (AMD EPYC, Intel Xeon)."]}